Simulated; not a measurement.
{"formula": "C14H10FN3O", "space_group": "P-1", "property": "band gap", "method": {"name": "HSE06, without phonons or spin–orbit coupling, but for the values that name the coupling", "program": "dft", "known_error": ""}, "notes": ["HSE06's band edges were sought on its k-mesh, at points where the ground state's bands lie at or near their edges, and where its own levels pointed to a narrower gap. So a place that symmetry doesn't fix is usually taken from those bands, and is only rough.", "Coordinates of k are in the reciprocal axes of the conventional cell."], "structure": {"cell": {"a": 6.137, "b": 9.116, "c": 10.945, "alpha": 66.77, "beta": 79.71, "gamma": 87.21}, "sites": [["C", "2i", 0.0284, 0.4058, 0.375], ["C", "2i", 0.0193, 0.7795, 0.0777], ["C", "2i", 0.0113, 0.9604, 0.3181], ["C", "2i", 0.0589, 0.354, 0.1736], ["C", "2i", 0.0653, 0.9017, 0.218], ["C", "2i", 0.0669, 0.6476, 0.7062], ["C", "2i", 0.0873, 0.1894, 0.8067], ["C", "2i", 0.2014, 0.0724, 0.6052], ["C", "2i", 0.2466, 0.4632, 0.3364], ["C", "2i", 0.243, 0.8542, 0.0372], ["C", "2i", 0.2794, 0.4075, 0.1356], ["C", "2i", 0.2977, 0.2247, 0.7289], ["C", "2i", 0.3482, 0.1637, 0.6302], ["C", "2i", 0.3706, 0.4639, 0.2164], ["H", "2i", 0.0681, 0.6, 0.53], ["H", "2i", 0.1288, 1.0321, 0.3351], ["H", "2i", 0.1983, 0.7484, 0.8731], ["H", "2i", 0.2365, 0.693, 0.6757], ["H", "2i", 0.2537, 0.0279, 0.5265], ["H", "2i", 0.3208, 0.5041, 0.4006], ["H", "2i", 0.3762, 0.4017, 0.045], ["H", "2i", 0.3906, 0.9999, 0.1109], ["H", "2i", 0.4201, 0.292, 0.7468], ["H", "2i", 0.5414, 0.5077, 0.1853], ["O", "2i", 0.3852, 0.8569, 0.9398], ["N", "2i", 0.04, 0.7014, 0.9055], ["N", "2i", 0.0752, 0.288, 0.9853], ["N", "2i", 0.2621, 0.9228, 0.1255], ["F", "2i", 0.446, 0.805, 0.4465]], "relaxed_in": "r²SCAN+rVV10", "starting_structure": "a measured one from the Crystallography Open Database"}, "values": {"band_gap_eV": 2.47, "gap_type": "indirect, but nearly direct", "valence_top_at": "near k = (0.51, 0.26, 0.43)", "conduction_bottom_at": "zone-boundary point k = (0.5, −0.5, 0)", "least_direct_gap_eV": 2.5, "least_direct_gap_at": "near k = (0.5, 0.42, 0.42)", "band_gap_with_spin_orbit_eV": 2.48}, "ground_state": {"method": "r²SCAN+rVV10", "program": "dft", "energy_above_hull_meV_per_atom": 272, "band_gap_eV": 1.84, "magnetic_order": "none"}, "notes_on_the_results": {"notes": ["The gap with spin–orbit coupling is HSE06's, plus the 0.01 eV that the coupling adds to the gap in r²SCAN on this structure.", "The remaining notes are on the crystal's structure and ground state.", "Its volume ends 8% smaller and its cell's c ends 6% shorter than in the measured structure from which it began. The calculation leaves out thermal and zero-point expansion."]}, "run_times": {"this_property": ["HSE06 single point with band energies (58 atoms, 24 k-points, bands at 6 k-points): 54 s on 32 vCPUs (Intel Xeon).", "r²SCAN single point, 2 runs (58 atoms): 14 s (24 k-points) and 28 s (84 k-points) on 16 vCPUs (Intel Xeon).", "r²SCAN single point with band energies, 4 runs (58 atoms, 24 k-points): from 17 s (bands at 15 k-points) to 69 s (bands at 86 k-points) on 16 vCPUs (Intel Xeon), summing to 2.2 min.", "r²SCAN+SOC single point with band energies (58 atoms, 24 k-points, with a search for the band edges over many further k-points): 45 s on 16 vCPUs (Intel Xeon).", "Together these used 88 vCPU-minutes.", "Of these, the runs added for a study of the band edges with spin–orbit coupling (methods run: r²SCAN, r²SCAN+SOC) used 59 vCPU-minutes.", "A calculation may also rest on runs that weren't added for it."]}}